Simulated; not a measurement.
{"formula": "InPO4·2H2O", "space_group": "P2_1/c", "property": "electric field gradients and quadrupole couplings", "method": {"name": "r²SCAN", "program": "dft", "known_error": "In our tests on 74 crystals, 83 quadrupole couplings of various elements lay typically 10% from the measured ones, and within 25% four times in five, though small ones can be far off."}, "notes": ["The gradients are for atoms at rest. Vzz is the tensor's principal value of largest size. A coupling is the size of eQVzz/h, for the isotope's tabulated quadrupole moment Q (Stone, IAEA, INDC(NDS)-0833, 2021). A site's number counts its element's sites in the structure's order.", "Spin–orbit coupling is left out, which can move the gradients at and beside In. In our tests it moved some heavy elements' by next to nothing, and Bi's in Bi₂Se₃ by over half.", "Our tests had no ²H. Where water or a CH₃, NH₃ or NH₄ group turns, a measured coupling is an average, and can be far smaller.", "The remaining notes are on the crystal's structure and ground state.", "The gap in r²SCAN is typically 20 to 30% too narrow, by our tests."], "caution": "Some of these results are doubtful; see the notes after them.", "values": {"sites": {"In": {"Vzz_1e21_V_per_m2": -2.67, "asymmetry": 0.65, "Vzz_axis": "at 17° to its shortest bond (to O)", "isotope": "115In", "quadrupole_coupling_size_MHz": 49.8, "highest_NQR_line_MHz": 8.0}, "H1": {"Vzz_1e21_V_per_m2": 2.86, "asymmetry": 0.17, "isotope": "2H", "quadrupole_coupling_size_MHz": 0.197, "highest_NQR_line_MHz": 0.156}, "H2": {"Vzz_1e21_V_per_m2": 3.41, "asymmetry": 0.11, "isotope": "2H", "quadrupole_coupling_size_MHz": 0.236, "highest_NQR_line_MHz": 0.183}, "H3": {"Vzz_1e21_V_per_m2": 3.25, "asymmetry": 0.13, "isotope": "2H", "quadrupole_coupling_size_MHz": 0.224, "highest_NQR_line_MHz": 0.176}, "H4": {"Vzz_1e21_V_per_m2": 3.08, "asymmetry": 0.16, "isotope": "2H", "quadrupole_coupling_size_MHz": 0.213, "highest_NQR_line_MHz": 0.168}, "P": {"Vzz_1e21_V_per_m2": -0.192, "asymmetry": 0.85}, "O1": {"Vzz_1e21_V_per_m2": 10.0, "asymmetry": 0.42, "isotope": "17O", "quadrupole_coupling_size_MHz": 6.2, "highest_NQR_line_MHz": 1.8}, "O2": {"Vzz_1e21_V_per_m2": 10.1, "asymmetry": 0.39, "isotope": "17O", "quadrupole_coupling_size_MHz": 6.28, "highest_NQR_line_MHz": 1.83}, "O3": {"Vzz_1e21_V_per_m2": -12.6, "asymmetry": 0.64, "isotope": "17O", "quadrupole_coupling_size_MHz": 7.77, "highest_NQR_line_MHz": 2.18}, "O4": {"Vzz_1e21_V_per_m2": 10.2, "asymmetry": 0.44, "isotope": "17O", "quadrupole_coupling_size_MHz": 6.3, "highest_NQR_line_MHz": 1.83}, "O5": {"Vzz_1e21_V_per_m2": -13.3, "asymmetry": 0.62, "isotope": "17O", "quadrupole_coupling_size_MHz": 8.25, "highest_NQR_line_MHz": 2.32}, "O6": {"Vzz_1e21_V_per_m2": 10.4, "asymmetry": 0.32, "isotope": "17O", "quadrupole_coupling_size_MHz": 6.43, "highest_NQR_line_MHz": 1.89}}}, "structure": {"cell": {"a": 5.385, "b": 10.391, "c": 10.084, "beta": 118.81}, "sites": [["In", "4e", 0.1229, 0.1714, 0.2111], ["H", "4e", 0.0869, 0.0394, 0.7419], ["H", "4e", 0.3751, 0.1546, 0.5288], ["H", "4e", 0.3589, 0.5466, 0.2891], ["H", "4e", 0.4035, 0.6857, 0.0258], ["P", "4e", 0.2676, 0.6431, 0.6742], ["O", "4e", 0.06, 0.6666, 0.7362], ["O", "4e", 0.161, 0.7091, 0.5193], ["O", "4e", 0.1506, 0.5501, 0.2402], ["O", "4e", 0.2961, 0.4966, 0.66], ["O", "4e", 0.42, 0.1377, 0.447], ["O", "4e", 0.4413, 0.2011, 0.7146]], "relaxed_in": "r²SCAN", "starting_structure": "a measured one from the Crystallography Open Database"}, "ground_state": {"method": "r²SCAN", "program": "dft", "energy_above_hull_meV_per_atom": 0, "magnetic_order": "none"}, "notes_on_the_results": {"notes": ["By Löwdin's projections, In's p orbital along the axis of Vzz holds 0.36 electrons, and the two across it 0.36 each on average. These counts move charge from anions to cations, so they compare only between sites with like neighbours, and to about 0.03 electron. In our tests an imbalance of under 0.2 electron followed the gradient poorly.", "Where the asymmetry is near 1, Vzz's sign and axis say little.", "The remaining notes are on the crystal's structure and ground state.", "The crystal's relaxation moved far from the starting structure."]}, "run_times": {"this_property": ["r²SCAN single point with electric field gradients (48 atoms, 84 k-points): 15 s on 16 vCPUs (AMD EPYC).", "r²SCAN single point (48 atoms, 84 k-points): 22 s on 16 vCPUs (AMD EPYC).", "Together these used 9.9 vCPU-minutes."]}}